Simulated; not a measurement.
{"material": "NiAs on InP(001)", "family": "semiconductors under one contact", "design": {"semiconductor": "InP", "face": "(001)", "contact": "NiAs"}, "name": "NiAs on InP(001)", "semiconductor": "InP", "semiconductor_face": "(001)", "contact": "NiAs", "contact_structure": "NiAs type", "contact_space_group": "P6_3/mmc", "spin": "none, so any magnetic order is left out", "terminating_element": null, "segregated_element": null, "method": "Periodic cells of alternating semiconductor and contact, each with two interfaces and its own orientation of the contact, which takes the strain. The learned potential PET-MAD chose each cell's endings and arrangement. Our DFT code then relaxed all but the semiconductor's middle in r²SCAN (PAW, 480 eV). A barrier joins r²SCAN's Fermi level to the bulk's HSE06 band edges through the electrostatic potential in that middle, with spin–orbit coupling in the valence edge. It and the interface energy are means of the cell's two interfaces. The interface energy is against the bulk semiconductor and the strained contact, whose strain energy is the learned potential's, at the chemical potentials given, which are in the middle of any range that is left free, and against the pure element for any added atoms. That with no reservoir has each cell at the potentials that favour it least, of those that the two crystals allow. A relaxation has settled once its forces are under 0.12 eV/Å and the next step promises under 0.03 eV, or once they are under 0.35 eV/Å and two steps have gained under 0.03 eV.", "check_against_measurements": {"summary": "The calculated electron barriers were compared with 84 published values, for cleanly laid metals and a few silicides on 16 semiconductors, and their difference between two semiconductors under one contact was 0.42 eV off (root mean square), or 0.38 eV without two partly finished cases. Diamond, SiC, GaN and ZnO were then set aside, as their barriers had been 0.6 to 1.2 eV off in separate checks of changing the contact, and on the other eleven it was 0.30 eV off, against 0.58 eV for predicting none, with barriers that were 0.16 eV too low on average, and nearly 0.4 eV on ZnS, ZnTe and CdTe. The difference between two contacts on one III–V crystal was worse than predicting none, and so was that between two nitrides or other such compounds on Si or Ge. On Ge, counting a later comparison, six of the seven contacts that were calculated under 0.35 eV measure 0.49 to 0.60. The ordered alloys, InAs, GaSb, AlSb, AlP, BP, BAs, BeTe, CdSe, the polar faces of CdS, compound contacts on any of these but Si and Ge, hole barriers, interface energies and the effect of changing the face are unchecked.", "properties": {"electron barrier": {"bar": "missed, with an error in a change of 0.42 eV, against a bar of 0.40 and 1.50 for predicting no change, once two partly finished cases are counted", "least_change_taken_as_resolved": "0.45 eV"}}, "failed": {"a barrier's change between two contacts on one III–V crystal": "an error in a change of 0.22 eV, against a bar of 0.40 and 0.17 for predicting no change", "a barrier's change between two nitrides or other such compounds on Si or Ge": "an error in a change of 0.36 eV, against a bar of 0.40 and 0.26 for predicting no change"}}, "notes": ["arsenic's chemical potential is against its layers as r²SCAN relaxed them, which lie much further apart than in grey arsenic", "every interface is clean and at 0 K; the search lets the outer 3 to 4 Å of each crystal mix, which for a reactive metal can take up most or all of the contact, as that may be only 11 Å thick", "the search is short and can miss the lowest arrangement, and the barriers have no image lowering or band bending", "the k-mesh is shifted to leave out the zone's centre, so states at a band's very edge aren't sampled; a negative barrier means that the Fermi level lies in the band, and its size is rough", "VASP supplied the band edges' small steps from the k-mesh to the true extrema, and the spin–orbit shift"], "caution": "Some of these results are doubtful; see the notes after them.", "electron_barrier_eV": 0.32, "hole_barrier_eV": 1.01, "hse06_band_gap_eV": 1.34, "interface_energy_J_per_m2": 0.86, "interface_energy_with_no_reservoir_J_per_m2": 1.22, "values_are": "means over the cells", "cells_without_a_result": 0, "barrier_standard_error_eV": 0.12, "barrier_standard_error_is": "from these cells' scatter", "chemical_potentials_against_the_elements_eV": {"In": -0.38, "P": -0.38, "Ni": -0.29, "As": -0.29}, "cells": [{"contact_face": "(10-10)", "contact_strains_percent": [1.5, -5.0], "area_angstrom2": 104.6, "formula": "As52In48Ni60P53", "electron_barrier_eV": 0.44, "hole_barrier_eV": 0.9, "interface_energy_J_per_m2": 0.88, "rough_electron_barriers_at_the_semiconductors_upper_and_lower_faces_from_the_field_in_its_middle_eV": [0.33, 0.55], "k_mesh": [4, 2, 1], "largest_force_eV_per_angstrom": 0.049, "relaxation_settled": true, "thickest_mixed_layer_angstrom": 0.4, "contact_atoms": 112, "contact_atoms_over_3.6_angstrom_from_the_semiconductors": 66, "structure_from_the_learned_potential": {"lattice_angstrom": [[8.349, 0.0, 0.0], [0.0, 12.523, 0.0], [-3.233, 5.098, 39.316]], "species": ["Ni", "Ni", "Ni", "Ni", "Ni", "Ni", "Ni", "Ni", "Ni", "Ni", "Ni", "Ni", "As", "As", "As", "As", "As", "As", "As", "As", "As", "As", "As", "As", "Ni", "Ni", "Ni", "Ni", "Ni", "Ni", "Ni", "Ni", "Ni", "Ni", "Ni", "Ni", "P", "P", "As", "P", "P", "P", "P", "In", "In", "In", "In", "In", "In", "P", "P", "P", "P", "P", "P", "In", "In", "In", "In", "In", "In", "P", "P", "P", "P", "P", "P", "In", "In", "In", "In", "In", "In", "P", "P", "P", "P", "P", "P", "In", "In", "In", "In", "In", "In", "P", "P", "P", "P", "P", "P", "In", "In", "In", "In", "In", "In", "P", "P", "P", "P", "P", "P", "In", "In", "In", "In", "In", "In", "P", "P", "P", "P", "P", "P", "In", "In", "In", "In", "In", "In", "P", "P", "P", "P", "P", "P", "In", "In", "In", "In", "In", "In", "P", "P", "As", "As", "As", "P", "P", "P", "Ni", "Ni", "Ni", "Ni", "Ni", "Ni", "Ni", "Ni", "Ni", "Ni", "Ni", "Ni", "As", "As", "As", "As", "As", "As", "As", "As", "As", "As", "As", "As", "Ni", "Ni", "Ni", "Ni", "Ni", "Ni", "Ni", "Ni", "Ni", "Ni", "Ni", "Ni", "As", "As", "As", "As", "As", "As", "As", "As", "As", "As", "As", "As", "Ni", "Ni", "Ni", "Ni", "Ni", "Ni", "Ni", "Ni", "Ni", "Ni", "Ni", "Ni", "As", "As", "As", "As", "As", "As", "As", "As", "As", "As", "As", "As"], "cartesian_positions_angstrom": [[6.053, 9.541, -16.564], [1.837, 9.543, -16.554], [7.457, 5.273, -16.458], [7.483, 11.567, -16.523], [4.609, 1.204, -16.492], [3.252, 5.431, -16.415], [0.451, 1.151, -16.41], [3.286, 11.569, -16.332], [0.523, 7.392, -16.308], [5.914, 3.298, -16.313], [1.775, 3.362, -16.237], [4.707, 7.475, -16.272], [5.445, 11.752, -15.464], [8.13, 9.519, -15.434], [5.362, 5.399, -15.336], [2.549, 1.211, -15.375], [7.984, 3.085, -15.311], [2.601, 7.571, -15.175], [5.645, 8.619, -14.35], [2.44, 10.401, -14.34], [8.069, 6.094, -14.289], [2.635, 4.716, -14.212], [5.121, 2.301, -14.224], [8.1, 0.24, -14.207], [4.666, 10.598, -13.694], [2.849, 2.559, -13.504], [0.332, 10.659, -13.495], [7.837, 8.247, -13.491], [0.604, 4.04, -13.412], [5.92, 6.553, -13.326], [1.986, 0.126, -13.364], [5.886, 0.244, -13.384], [4.72, 4.422, -13.237], [3.61, 8.42, -13.143], [1.7, 6.632, -13.073], [7.239, 2.27, -13.035], [1.035, 1.981, -12.411], [3.979, 12.249, -12.373], [6.901, 4.433, -12.263], [3.986, 6.418, -12.16], [8.339, 9.679, -11.587], [4.166, 10.092, -11.588], [0.102, 7.468, -11.533], [5.681, 1.909, -10.786], [2.706, 2.136, -10.434], [6.186, 6.377, -10.317], [2.212, 6.338, -10.261], [2.047, 10.395, -10.183], [6.278, 10.334, -10.168], [6.278, 0.055, -8.979], [6.182, 4.098, -9.028], [2.067, 4.176, -8.94], [2.111, 0.068, -8.912], [2.143, 8.332, -8.672], [6.234, 8.306, -8.648], [4.208, 12.524, -7.435], [4.179, 4.178, -7.437], [4.18, 8.342, -7.204], [0.001, 12.579, -7.447], [-0.091, 4.158, -7.503], [0.017, 8.314, -7.276], [4.175, 2.087, -5.936], [4.174, 6.203, -5.865], [4.182, 10.49, -5.872], [-0.005, 2.113, -5.935], [-0.001, 6.188, -5.898], [0.003, 10.481, -5.921], [6.262, 10.436, -4.428], [6.262, 2.087, -4.428], [6.262, 6.262, -4.428], [2.087, 10.436, -4.428], [2.087, 2.087, -4.428], [2.087, 6.262, -4.428], [6.262, 0.0, -2.952], [6.262, 4.174, -2.952], [6.262, 8.349, -2.952], [2.087, 0.0, -2.952], [2.087, 4.174, -2.952], [2.087, 8.349, -2.952], [0.0, 8.349, -1.476], [0.0, 12.524, -1.476], [0.0, 4.174, -1.476], [4.174, 8.349, -1.476], [4.174, 12.524, -1.476], [4.174, 4.174, -1.476], [0.0, 10.436, 0.0], [0.0, 2.087, 0.0], [0.0, 6.262, 0.0], [4.174, 10.436, 0.0], [4.174, 2.087, 0.0], [4.174, 6.262, 0.0], [2.087, 6.262, 1.476], [2.087, 10.436, 1.476], [2.087, 2.087, 1.476], [6.262, 6.262, 1.476], [6.262, 10.436, 1.476], [6.262, 2.087, 1.476], [2.087, 8.349, 2.952], [2.087, 0.0, 2.952], [2.087, 4.174, 2.952], [6.262, 8.349, 2.952], [6.262, 0.0, 2.952], [6.262, 4.174, 2.952], [4.174, 4.174, 4.428], [4.174, 8.349, 4.428], [4.174, 12.524, 4.428], [0.0, 4.174, 4.428], [0.0, 8.349, 4.428], [0.0, 0.0, 4.428], [4.136, 6.263, 5.884], [4.137, 10.452, 5.904], [4.171, 2.07, 5.939], [0.017, 6.279, 5.927], [0.024, 10.419, 5.9], [0.03, 2.083, 5.912], [6.29, 2.069, 7.376], [6.225, 6.254, 7.317], [6.256, 10.443, 7.31], [2.084, 1.999, 7.44], [2.104, 6.387, 7.427], [2.073, 10.416, 7.436], [6.057, 8.355, 8.764], [6.302, 4.188, 8.805], [2.115, 4.198, 8.797], [6.448, 12.481, 8.827], [1.966, 12.458, 9.002], [2.253, 8.413, 9.025], [8.244, 8.342, 9.992], [4.274, 12.344, 10.083], [4.186, 4.227, 10.234], [0.075, 4.312, 10.272], [8.228, 12.402, 10.746], [4.541, 8.374, 10.909], [4.276, 1.956, 11.538], [8.029, 6.398, 11.663], [7.798, 9.945, 12.122], [7.722, 2.684, 12.215], [2.038, 7.337, 12.302], [4.614, 11.261, 12.435], [4.636, 5.181, 12.549], [2.45, 1.344, 12.605], [0.351, 0.798, 13.18], [5.621, 9.435, 13.166], [5.547, 3.109, 13.212], [6.681, 5.48, 13.328], [4.383, 7.235, 13.358], [2.623, 11.718, 13.388], [6.684, 11.679, 13.395], [1.343, 9.368, 13.41], [1.404, 3.046, 13.502], [4.469, 0.776, 13.486], [2.663, 5.443, 13.667], [0.29, 7.026, 13.752], [3.486, 9.51, 14.286], [0.561, 11.346, 14.395], [6.443, 7.566, 14.417], [6.507, 1.2, 14.399], [0.503, 4.901, 14.477], [3.516, 3.324, 14.448], [6.231, 4.226, 15.39], [6.211, 10.43, 15.412], [3.587, 6.528, 15.502], [0.748, 1.996, 15.519], [0.774, 8.408, 15.539], [3.558, 0.077, 15.51], [6.984, 8.424, 16.604], [6.986, 2.097, 16.5], [4.117, 10.458, 16.439], [1.434, 6.2, 16.354], [4.138, 4.351, 16.53], [1.481, -0.037, 16.571], [5.672, 6.335, 16.457], [5.628, -0.033, 16.621], [2.752, 8.366, 16.778], [-0.059, 4.204, 16.667], [2.836, 2.14, 16.578], [-0.045, 10.514, 16.533], [7.722, 6.343, 17.629], [7.715, 0.047, 17.642], [4.9, 8.414, 17.67], [2.082, 4.179, 17.623], [4.92, 2.134, 17.621], [2.085, 10.453, 17.687], [7.677, 9.467, 18.646], [7.628, 3.071, 18.627], [4.849, 11.413, 18.607], [2.027, 7.206, 18.662], [4.919, 5.298, 18.59], [2.147, 1.071, 18.631], [5.582, 9.41, 19.788], [5.581, 3.15, 19.73], [2.806, 11.472, 19.767], [-0.024, 7.336, 19.774], [2.814, 5.197, 19.712], [0.047, 1.032, 19.722], [4.173, 7.323, 19.701], [4.23, 1.022, 19.692], [1.39, 9.4, 19.744], [7.001, 5.217, 19.657], [1.384, 3.145, 19.703], [6.97, 11.497, 19.721], [6.257, 7.334, 20.871], [6.269, 1.001, 20.811], [3.449, 9.335, 20.85], [0.697, 5.197, 20.815], [3.5, 3.136, 20.741], [0.738, 11.536, 20.869], [6.298, 10.468, 21.829], [6.346, 4.24, 21.774], [3.541, -0.021, 21.825], [0.623, 8.388, 21.851], [3.489, 6.292, 21.78], [0.716, 2.069, 21.788]]}, "structure_relaxed_in_r2scan": {"lattice_angstrom": [[8.349, 0.0, 0.0], [0.0, 12.523, 0.0], [-3.227, 5.099, 39.317]], "species": ["Ni", "Ni", "Ni", "Ni", "Ni", "Ni", "Ni", "Ni", "Ni", "Ni", "Ni", "Ni", "As", "As", "As", "As", "As", "As", "As", "As", "As", "As", "As", "As", "Ni", "Ni", "Ni", "Ni", "Ni", "Ni", "Ni", "Ni", "Ni", "Ni", "Ni", "Ni", "P", "P", "As", "P", "P", "P", "P", "In", "In", "In", "In", "In", "In", "P", "P", "P", "P", "P", "P", "In", "In", "In", "In", "In", "In", "P", "P", "P", "P", "P", "P", "In", "In", "In", "In", "In", "In", "P", "P", "P", "P", "P", "P", "In", "In", "In", "In", "In", "In", "P", "P", "P", "P", "P", "P", "In", "In", "In", "In", "In", "In", "P", "P", "P", "P", "P", "P", "In", "In", "In", "In", "In", "In", "P", "P", "P", "P", "P", "P", "In", "In", "In", "In", "In", "In", "P", "P", "P", "P", "P", "P", "In", "In", "In", "In", "In", "In", "P", "P", "As", "As", "As", "P", "P", "P", "Ni", "Ni", "Ni", "Ni", "Ni", "Ni", "Ni", "Ni", "Ni", "Ni", "Ni", "Ni", "As", "As", "As", "As", "As", "As", "As", "As", "As", "As", "As", "As", "Ni", "Ni", "Ni", "Ni", "Ni", "Ni", "Ni", "Ni", "Ni", "Ni", "Ni", "Ni", "As", "As", "As", "As", "As", "As", "As", "As", "As", "As", "As", "As", "Ni", "Ni", "Ni", "Ni", "Ni", "Ni", "Ni", "Ni", "Ni", "Ni", "Ni", "Ni", "As", "As", "As", "As", "As", "As", "As", "As", "As", "As", "As", "As"], "cartesian_positions_angstrom": [[6.056, 9.539, -16.594], [1.802, 9.565, -16.588], [7.449, 5.262, -16.457], [7.508, 11.555, -16.47], [4.603, 1.222, -16.483], [3.259, 5.438, -16.418], [0.445, 1.156, -16.429], [3.304, 11.563, -16.323], [0.541, 7.37, -16.308], [5.884, 3.322, -16.312], [1.776, 3.359, -16.26], [4.71, 7.476, -16.248], [5.46, 11.758, -15.465], [8.107, 9.478, -15.442], [5.362, 5.404, -15.326], [2.54, 1.199, -15.376], [7.973, 3.082, -15.346], [2.598, 7.596, -15.166], [5.652, 8.629, -14.345], [2.434, 10.391, -14.365], [8.076, 6.099, -14.3], [2.608, 4.738, -14.227], [5.079, 2.28, -14.233], [8.094, 0.209, -14.217], [4.644, 10.59, -13.708], [2.809, 2.591, -13.504], [0.327, 10.632, -13.505], [7.839, 8.228, -13.465], [0.584, 4.021, -13.441], [5.912, 6.554, -13.326], [1.996, 0.137, -13.362], [5.847, 0.245, -13.372], [4.696, 4.412, -13.258], [3.636, 8.397, -13.106], [1.687, 6.657, -13.055], [7.239, 2.229, -13.1], [1.01, 1.951, -12.415], [3.968, 12.22, -12.35], [6.889, 4.384, -12.294], [4.007, 6.395, -12.139], [8.341, 9.686, -11.57], [4.16, 10.073, -11.582], [0.112, 7.485, -11.501], [5.748, 1.989, -10.748], [2.777, 2.131, -10.47], [6.196, 6.391, -10.354], [2.208, 6.317, -10.262], [2.048, 10.388, -10.162], [6.276, 10.335, -10.158], [6.292, 0.059, -8.979], [6.201, 4.138, -9.015], [2.074, 4.154, -8.948], [2.111, 0.077, -8.925], [2.146, 8.317, -8.682], [6.226, 8.304, -8.66], [4.209, 12.524, -7.448], [4.179, 4.185, -7.439], [4.179, 8.34, -7.2], [0.012, 12.581, -7.449], [-0.072, 4.155, -7.5], [0.014, 8.307, -7.28], [4.175, 2.088, -5.936], [4.174, 6.204, -5.858], [4.18, 10.493, -5.874], [-0.004, 2.112, -5.93], [-0.001, 6.187, -5.894], [0.002, 10.478, -5.923], [6.262, 10.436, -4.428], [6.262, 2.087, -4.428], [6.262, 6.262, -4.428], [2.087, 10.436, -4.428], [2.087, 2.087, -4.428], [2.087, 6.262, -4.428], [6.262, 0.0, -2.952], [6.262, 4.174, -2.952], [6.262, 8.349, -2.952], [2.087, 0.0, -2.952], [2.087, 4.174, -2.952], [2.087, 8.349, -2.952], [0.0, 8.349, -1.476], [0.0, 12.524, -1.476], [0.0, 4.174, -1.476], [4.174, 8.349, -1.476], [4.174, 12.524, -1.476], [4.174, 4.174, -1.476], [0.0, 10.436, 0.0], [0.0, 2.087, 0.0], [0.0, 6.262, 0.0], [4.174, 10.436, 0.0], [4.174, 2.087, 0.0], [4.174, 6.262, 0.0], [2.087, 6.262, 1.476], [2.087, 10.436, 1.476], [2.087, 2.087, 1.476], [6.262, 6.262, 1.476], [6.262, 10.436, 1.476], [6.262, 2.087, 1.476], [2.087, 8.349, 2.952], [2.087, 0.0, 2.952], [2.087, 4.174, 2.952], [6.262, 8.349, 2.952], [6.262, 0.0, 2.952], [6.262, 4.174, 2.952], [4.174, 4.174, 4.428], [4.174, 8.349, 4.428], [4.174, 12.524, 4.428], [0.0, 4.174, 4.428], [0.0, 8.349, 4.428], [0.0, 0.0, 4.428], [4.145, 6.261, 5.886], [4.135, 10.454, 5.9], [4.173, 2.072, 5.942], [0.021, 6.28, 5.925], [0.023, 10.419, 5.895], [0.025, 2.083, 5.911], [6.292, 2.066, 7.387], [6.235, 6.252, 7.326], [6.257, 10.439, 7.302], [2.082, 1.993, 7.442], [2.109, 6.387, 7.429], [2.072, 10.411, 7.438], [6.073, 8.358, 8.768], [6.337, 4.189, 8.826], [2.115, 4.198, 8.796], [6.426, 12.467, 8.836], [1.924, 12.448, 9.004], [2.27, 8.411, 9.031], [8.258, 8.336, 10.012], [4.236, 12.359, 10.07], [4.206, 4.223, 10.212], [0.112, 4.323, 10.319], [8.187, 12.408, 10.78], [4.534, 8.365, 10.905], [4.257, 1.961, 11.509], [7.991, 6.394, 11.685], [7.778, 9.933, 12.134], [7.703, 2.608, 12.168], [2.049, 7.374, 12.33], [4.592, 11.253, 12.428], [4.619, 5.159, 12.544], [2.447, 1.352, 12.58], [0.38, 0.788, 13.182], [5.607, 9.434, 13.172], [5.551, 3.095, 13.218], [6.656, 5.5, 13.336], [4.393, 7.212, 13.344], [2.612, 11.747, 13.4], [6.669, 11.689, 13.374], [1.334, 9.389, 13.444], [1.396, 3.039, 13.496], [4.482, 0.773, 13.449], [2.651, 5.424, 13.673], [0.292, 6.995, 13.759], [3.482, 9.444, 14.313], [0.55, 11.363, 14.414], [6.448, 7.568, 14.445], [6.514, 1.203, 14.409], [0.464, 4.873, 14.488], [3.516, 3.294, 14.47], [6.233, 4.228, 15.399], [6.228, 10.46, 15.421], [3.589, 6.513, 15.501], [0.76, 2.011, 15.529], [0.751, 8.4, 15.541], [3.549, 0.072, 15.488], [6.99, 8.424, 16.638], [6.996, 2.09, 16.504], [4.119, 10.466, 16.435], [1.434, 6.184, 16.332], [4.12, 4.36, 16.556], [1.465, -0.045, 16.567], [5.676, 6.339, 16.444], [5.613, -0.005, 16.603], [2.754, 8.384, 16.732], [-0.065, 4.18, 16.684], [2.837, 2.133, 16.588], [-0.04, 10.492, 16.529], [7.721, 6.315, 17.631], [7.697, 0.028, 17.659], [4.893, 8.425, 17.687], [2.065, 4.167, 17.633], [4.924, 2.15, 17.636], [2.088, 10.458, 17.691], [7.663, 9.464, 18.651], [7.632, 3.06, 18.638], [4.866, 11.434, 18.592], [2.035, 7.226, 18.638], [4.95, 5.343, 18.58], [2.131, 1.079, 18.632], [5.561, 9.442, 19.788], [5.585, 3.163, 19.725], [2.826, 11.457, 19.759], [-0.02, 7.336, 19.749], [2.828, 5.2, 19.683], [0.026, 1.049, 19.735], [4.16, 7.35, 19.718], [4.218, 1.042, 19.671], [1.373, 9.414, 19.751], [7.013, 5.222, 19.677], [1.387, 3.149, 19.745], [6.998, 11.488, 19.746], [6.264, 7.361, 20.857], [6.247, 0.983, 20.812], [3.432, 9.333, 20.858], [0.713, 5.208, 20.825], [3.525, 3.173, 20.754], [0.764, 11.578, 20.887], [6.303, 10.463, 21.828], [6.366, 4.26, 21.769], [3.546, -0.024, 21.808], [0.616, 8.399, 21.834], [3.482, 6.284, 21.774], [0.709, 2.071, 21.801]]}}, {"contact_face": "(0001)", "contact_strains_percent": [-1.7, -5.4], "area_angstrom2": 52.3, "formula": "As30In24Ni35P27", "electron_barrier_eV": 0.21, "hole_barrier_eV": 1.13, "interface_energy_J_per_m2": 0.84, "k_mesh": [6, 4, 1], "largest_force_eV_per_angstrom": 0.073, "relaxation_settled": true, "thickest_mixed_layer_angstrom": 0.0, "contact_atoms": 65, "contact_atoms_over_3.6_angstrom_from_the_semiconductors": 45, "structure_from_the_learned_potential": {"lattice_angstrom": [[4.174, 4.174, 0.0], [-8.349, 4.174, 0.0], [3.871, 0.751, 41.687]], "species": ["Ni", "Ni", "Ni", "Ni", "Ni", "As", "As", "As", "As", "As", "Ni", "Ni", "Ni", "Ni", "Ni", "P", "P", "P", "In", "In", "In", "P", "P", "P", "In", "In", "In", "P", "P", "P", "In", "In", "In", "P", "P", "P", "In", "In", "In", "P", "P", "P", "In", "In", "In", "P", "P", "P", "In", "In", "In", "P", "P", "P", "In", "In", "In", "P", "P", "P", "In", "In", "In", "P", "P", "P", "Ni", "Ni", "Ni", "Ni", "Ni", "As", "As", "As", "As", "As", "Ni", "Ni", "Ni", "Ni", "Ni", "As", "As", "As", "As", "As", "Ni", "Ni", "Ni", "Ni", "Ni", "As", "As", "As", "As", "As", "Ni", "Ni", "Ni", "Ni", "Ni", "As", "As", "As", "As", "As", "Ni", "Ni", "Ni", "Ni", "Ni", "As", "As", "As", "As", "As"], "cartesian_positions_angstrom": [[-3.057, 2.921, -15.72], [0.16, 3.632, -15.638], [-0.619, 0.258, -15.661], [-5.362, 5.548, -15.549], [-2.608, 6.095, -15.588], [-0.462, 5.675, -14.721], [-6.937, 4.023, -14.44], [2.117, 3.269, -14.216], [-1.276, 2.371, -14.16], [-3.714, 4.9, -13.782], [-3.422, 2.674, -13.201], [0.133, 4.047, -13.096], [-0.429, 0.415, -13.086], [-1.955, 6.363, -13.016], [-5.871, 5.473, -12.974], [-4.18, 6.796, -12.036], [0.228, 2.163, -11.869], [-0.136, 5.67, -11.627], [-2.011, 2.111, -10.498], [-2.238, 6.287, -10.268], [-6.144, 6.255, -10.254], [-2.151, 4.137, -8.895], [2.129, 4.228, -8.891], [-6.236, 4.175, -8.802], [-4.156, 4.136, -7.327], [4.163, 4.202, -7.357], [-0.005, 4.179, -7.461], [-4.171, 6.263, -5.913], [0.002, 2.122, -5.92], [-4.177, 2.041, -5.905], [-2.087, 2.087, -4.428], [-2.087, 6.262, -4.428], [-6.262, 6.262, -4.428], [-2.087, 4.174, -2.952], [-6.262, 4.174, -2.952], [2.087, 4.174, -2.952], [4.174, 4.174, -1.476], [0.0, 4.174, -1.476], [-4.174, 4.174, -1.476], [0.0, 2.087, 0.0], [-4.174, 2.087, 0.0], [-4.174, 6.262, 0.0], [-2.087, 6.262, 1.476], [2.087, 2.087, 1.476], [-2.087, 2.087, 1.476], [-6.262, 4.174, 2.952], [2.087, 4.174, 2.952], [-2.087, 4.174, 2.952], [0.0, 4.174, 4.428], [-4.174, 4.174, 4.428], [0.0, 0.0, 4.428], [-4.219, 2.086, 5.922], [-4.119, 6.264, 5.903], [-0.009, 2.084, 5.915], [2.13, 2.059, 7.31], [-2.126, 2.118, 7.358], [-2.095, 6.268, 7.478], [2.08, 4.146, 8.768], [-2.176, 4.137, 8.92], [-6.204, 4.246, 8.901], [0.007, 4.031, 10.217], [-0.035, 0.172, 10.22], [-4.218, 4.106, 10.581], [-3.513, 6.47, 11.63], [-0.05, 5.954, 11.925], [-0.587, 2.08, 11.988], [0.636, 3.82, 12.896], [4.026, 4.085, 12.948], [-2.479, 2.591, 13.071], [-1.951, 6.009, 13.124], [-4.72, 5.472, 13.11], [1.381, 1.63, 13.653], [-4.523, 3.355, 14.083], [-1.196, 4.105, 14.428], [2.175, 4.853, 14.397], [-3.628, 6.733, 14.67], [0.207, 0.545, 15.476], [0.828, 3.184, 15.409], [-2.734, 2.644, 15.625], [-1.526, 6.186, 15.652], [-5.212, 5.234, 15.632], [0.176, 5.556, 17.119], [-0.662, 2.184, 16.895], [-6.458, 3.913, 17.061], [-3.132, 4.7, 16.722], [2.668, 3.046, 16.835], [-1.923, 6.021, 18.242], [-2.475, 2.904, 18.223], [-0.136, 0.187, 18.166], [-4.899, 5.396, 18.206], [0.7, 3.601, 18.192], [-1.191, 4.203, 19.706], [2.165, 5.022, 19.476], [-3.687, 6.688, 19.73], [-4.527, 3.338, 19.319], [1.34, 1.678, 19.378], [-1.604, 6.266, 20.86], [-2.743, 2.685, 20.825], [-0.024, 0.325, 20.817], [-5.21, 5.199, 20.809], [0.803, 3.673, 20.842], [0.172, 5.564, 22.333], [-0.677, 2.221, 22.003], [-6.496, 3.915, 22.285], [-3.15, 4.74, 21.935], [2.676, 3.062, 22.128], [-1.904, 6.034, 23.464], [-2.456, 2.912, 23.446], [-0.104, 0.285, 23.453], [-4.955, 5.395, 23.423], [0.608, 3.541, 23.441], [-1.232, 4.235, 24.94], [2.106, 5.032, 24.632], [-3.636, 6.67, 24.929], [-4.533, 3.363, 24.527], [1.352, 1.668, 24.739]]}, "structure_relaxed_in_r2scan": {"lattice_angstrom": [[4.174, 4.174, 0.0], [-8.349, 4.174, 0.0], [3.864, 0.721, 41.689]], "species": ["Ni", "Ni", "Ni", "Ni", "Ni", "As", "As", "As", "As", "As", "Ni", "Ni", "Ni", "Ni", "Ni", "P", "P", "P", "In", "In", "In", "P", "P", "P", "In", "In", "In", "P", "P", "P", "In", "In", "In", "P", "P", "P", "In", "In", "In", "P", "P", "P", "In", "In", "In", "P", "P", "P", "In", "In", "In", "P", "P", "P", "In", "In", "In", "P", "P", "P", "In", "In", "In", "P", "P", "P", "Ni", "Ni", "Ni", "Ni", "Ni", "As", "As", "As", "As", "As", "Ni", "Ni", "Ni", "Ni", "Ni", "As", "As", "As", "As", "As", "Ni", "Ni", "Ni", "Ni", "Ni", "As", "As", "As", "As", "As", "Ni", "Ni", "Ni", "Ni", "Ni", "As", "As", "As", "As", "As", "Ni", "Ni", "Ni", "Ni", "Ni", "As", "As", "As", "As", "As"], "cartesian_positions_angstrom": [[-3.062, 2.968, -15.704], [0.135, 3.63, -15.666], [-0.614, 0.39, -15.645], [-5.387, 5.517, -15.564], [-2.573, 6.058, -15.604], [-0.447, 5.66, -14.665], [-6.924, 4.017, -14.47], [2.151, 3.259, -14.251], [-1.268, 2.38, -14.122], [-3.695, 4.877, -13.763], [-3.392, 2.667, -13.171], [0.205, 3.985, -13.125], [-0.377, 0.374, -13.092], [-2.014, 6.378, -13.021], [-5.844, 5.487, -12.976], [-4.176, 6.795, -11.999], [0.201, 2.127, -11.85], [-0.182, 5.625, -11.673], [-2.065, 2.135, -10.526], [-2.225, 6.282, -10.258], [-6.15, 6.258, -10.257], [-2.167, 4.141, -8.883], [2.12, 4.243, -8.907], [-6.234, 4.177, -8.804], [-4.165, 4.14, -7.315], [4.154, 4.205, -7.369], [-0.008, 4.178, -7.467], [-4.174, 6.272, -5.904], [-0.0, 2.123, -5.914], [-4.177, 2.039, -5.896], [-2.087, 2.087, -4.428], [-2.087, 6.262, -4.428], [-6.262, 6.262, -4.428], [-2.087, 4.174, -2.952], [-6.262, 4.174, -2.952], [2.087, 4.174, -2.952], [4.174, 4.174, -1.476], [0.0, 4.174, -1.476], [-4.174, 4.174, -1.476], [0.0, 2.087, 0.0], [-4.174, 2.087, 0.0], [-4.174, 6.262, 0.0], [-2.087, 6.262, 1.476], [2.087, 2.087, 1.476], [-2.087, 2.087, 1.476], [-6.262, 4.174, 2.952], [2.087, 4.174, 2.952], [-2.087, 4.174, 2.952], [0.0, 4.174, 4.428], [-4.174, 4.174, 4.428], [0.0, 0.0, 4.428], [-4.225, 2.089, 5.92], [-4.124, 6.266, 5.894], [-0.018, 2.088, 5.908], [2.124, 2.068, 7.305], [-2.131, 2.127, 7.369], [-2.103, 6.275, 7.483], [2.072, 4.15, 8.776], [-2.196, 4.151, 8.931], [-6.223, 4.261, 8.896], [-0.007, 4.043, 10.218], [-0.042, 0.161, 10.228], [-4.246, 4.151, 10.601], [-3.506, 6.503, 11.663], [-0.028, 5.986, 11.911], [-0.582, 2.113, 11.96], [0.676, 3.824, 12.904], [4.049, 4.147, 12.958], [-2.453, 2.537, 13.097], [-1.922, 5.987, 13.13], [-4.731, 5.448, 13.088], [1.411, 1.635, 13.657], [-4.527, 3.34, 14.062], [-1.177, 4.085, 14.396], [2.221, 4.854, 14.426], [-3.608, 6.74, 14.61], [0.234, 0.52, 15.499], [0.838, 3.233, 15.424], [-2.764, 2.631, 15.619], [-1.523, 6.122, 15.662], [-5.221, 5.298, 15.62], [0.169, 5.498, 17.092], [-0.665, 2.194, 16.857], [-6.437, 3.909, 16.996], [-3.149, 4.676, 16.718], [2.673, 3.061, 16.884], [-1.954, 6.066, 18.232], [-2.5, 2.829, 18.202], [-0.09, 0.21, 18.194], [-4.884, 5.388, 18.211], [0.703, 3.582, 18.235], [-1.205, 4.202, 19.643], [2.173, 5.015, 19.485], [-3.674, 6.695, 19.735], [-4.529, 3.338, 19.31], [1.354, 1.67, 19.401], [-1.585, 6.246, 20.848], [-2.755, 2.715, 20.799], [-0.061, 0.3, 20.834], [-5.2, 5.234, 20.814], [0.797, 3.643, 20.828], [0.184, 5.546, 22.3], [-0.694, 2.211, 21.983], [-6.497, 3.909, 22.263], [-3.149, 4.732, 21.954], [2.663, 3.048, 22.174], [-1.873, 6.034, 23.439], [-2.466, 2.887, 23.428], [-0.098, 0.324, 23.454], [-4.962, 5.349, 23.423], [0.604, 3.522, 23.424], [-1.242, 4.21, 24.928], [2.106, 5.011, 24.629], [-3.61, 6.674, 24.885], [-4.531, 3.365, 24.594], [1.352, 1.689, 24.774]]}}], "notes_on_the_results": {"notes": ["in cells 1 and 2 the two interfaces together are rich in the semiconductor's anions, as the search could choose among a face's endings and add atoms; a real contact with fewer to draw on could have another barrier", "the search could add or remove atoms at the chemical potentials given, as if from a reservoir, and the interface energy includes what that gained; had the two crystals been their only source, with pure elements left over, the same cells would give 1.22 J/m², or less if those elements reacted in turn"]}, "run_times": ["structure search with the learned potential PET-MAD, 2 runs (116 to 213 atoms): 885 to 1,457 s each on 16 vCPUs (AMD EPYC).", "r²SCAN relaxation in our DFT code (213 atoms): 277 s on 60 vCPUs (Intel Xeon).", "r²SCAN single point in our DFT code (213 atoms): 1,186 s on 60 vCPUs (Intel Xeon).", "r²SCAN relaxation in our DFT code (116 atoms): 108 s on 16 vCPUs (AMD EPYC).", "r²SCAN single point in our DFT code (116 atoms): 318 s on 16 vCPUs (AMD EPYC)."]}